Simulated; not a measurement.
{"formula": "Li2W2O7", "space_group": "P-1", "property": "Seebeck coefficient against doping and temperature", "of": {"carriers": "electrons"}, "method": {"name": "Boltzmann equation at a constant relaxation time, on HSE06's bands with spin–orbit coupling, as our own script fitted them to its levels and r²SCAN's", "program": "The DFT code and BoltzTraP2 26.3.1", "known_error": "In our only tests with gaps over 1 eV in r²SCAN, on three oxides and TiCoSb, whose gaps reach 2.2 eV, it fell short of all 14 measured coefficients, typically by a third."}, "notes": ["BoltzTraP2 interpolated the bands from 82 k-points that symmetry leaves distinct, and misses further points near the edges by about 4 meV.", "Each mass is that of one parabolic band with as many electrons and the same conductivity or Seebeck coefficient.", "The values without an axis are for grains of all orientations side by side. In so low a symmetry the axes are the conductivity's principal ones, which are found anew at each doping and temperature.", "While one sign of carrier conducts, the coefficient depends on how the relaxation time changes with energy, and not on its length. The second set of values has scattering in proportion to the density of states, which in doped crystals missed measurements by more, nearly always falling short, and sometimes had the wrong sign.", "The highest power factor is sought among the dopings of 10¹⁷ to 10²¹ per cm³ that give the coefficient the carriers' own sign, and leave the Fermi level within 0.5 eV of the gap.", "Doping only moves the Fermi level in the static crystal's bands, which is crude at 10²¹ per cm³. Phonon drag and polarons are left out, and whether the crystal can be so doped or so heated isn't calculated.", "The remaining notes are on the crystal's structure and ground state.", "In a wide-gap oxide of Ti, V, Nb, Ta, Mo or W, the gap in r²SCAN is typically 0 to 15% below the measured edge of absorption, by our tests."], "caution": "Some of these results are doubtful; see the notes after them.", "values": {"net_doping_per_cm3": [1e+18, 1e+19, 1e+20, 1e+21], "seebeck_coefficient_microvolt_per_K": {"300 K": [-692, -494, -298, -119], "600 K": [-756, -558, -359, -160], "900 K": [-782, -584, -385, -185]}, "seebeck_coefficient_with_scattering_by_density_of_states_microvolt_per_K": {"300 K": [-618, -420, -226, -64], "600 K": [-718, -519, -322, -133], "900 K": [-763, -565, -367, -172]}, "seebeck_coefficient_by_axis_microvolt_per_K": {"best conducting": {"300 K": [-715, -517, -322, -145], "600 K": [-771, -573, -374, -173], "900 K": [-790, -592, -393, -190]}, "second": {"300 K": [-665, -467, -269, -73], "600 K": [-725, -526, -328, -128], "900 K": [-762, -564, -365, -167]}, "third": {"300 K": [-668, -469, -274, -98], "600 K": [-747, -548, -350, -155], "900 K": [-783, -585, -387, -189]}}, "conductivity_over_relaxation_time_1e18_per_ohm_m_s": {"300 K": [0.0033, 0.033, 0.31, 2.3], "600 K": [0.0018, 0.018, 0.17, 1.5], "900 K": [0.0012, 0.012, 0.12, 1.1]}, "conductivity_over_relaxation_time_by_axis_1e18_per_ohm_m_s": {"best conducting": {"300 K": [0.0052, 0.052, 0.51, 4.2], "600 K": [0.0033, 0.033, 0.33, 2.9], "900 K": [0.0024, 0.024, 0.24, 2.2]}, "second": {"300 K": [0.0036, 0.036, 0.34, 2.0], "600 K": [0.0015, 0.015, 0.14, 1.1], "900 K": [0.00092, 0.0091, 0.09, 0.74]}, "third": {"300 K": [0.001, 0.01, 0.095, 0.58], "600 K": [0.00048, 0.0048, 0.047, 0.38], "900 K": [0.00033, 0.0033, 0.032, 0.28]}}, "fermi_level_above_the_conduction_band_bottom_eV": {"300 K": [-0.15, -0.09, -0.03, 0.04], "600 K": [-0.37, -0.25, -0.13, 0.0], "900 K": [-0.6, -0.42, -0.24, -0.05]}, "conductivity_mass_in_electron_masses": {"300 K": [8.6, 8.6, 9.0, 12], "600 K": [16, 16, 16, 19], "900 K": [23, 23, 23, 26]}, "seebeck_mass_in_electron_masses": {"300 K": [4.7, 4.7, 4.7, 4.5], "600 K": [3.8, 3.8, 3.8, 3.4], "900 K": [3.1, 3.1, 3.1, 2.8]}, "highest_power_factor_over_relaxation_time_1e10_W_per_m_K2_s": {"300 K": 3.9, "600 K": 4.0, "900 K": 3.7}, "doping_at_that_power_factor_per_cm3": {"300 K": 4e+20, "600 K": 7e+20, "900 K": 9e+20}, "seebeck_coefficient_at_that_power_factor_microvolt_per_K": {"300 K": -182, "600 K": -197, "900 K": -198}, "gap_of_these_bands_eV": 5.11}, "structure": {"cell": {"a": 5.06, "b": 7.05, "c": 8.33, "alpha": 69.66, "beta": 77.45, "gamma": 84.83}, "sites": [["Li", "2i", 0.1409, 0.5024, 0.2667], ["Li", "2i", 0.3094, 0.2393, 0.9046], ["W", "2i", 0.1873, 0.9508, 0.3354], ["W", "2i", 0.3017, 0.7465, 0.822], ["O", "2i", 0.0497, 0.1065, 0.1323], ["O", "2i", 0.0798, 0.7119, 0.3679], ["O", "2i", 0.1789, 0.5216, 0.8201], ["O", "2i", 0.1801, 0.9144, 0.5749], ["O", "2i", 0.353, 0.2523, 0.2999], ["O", "2i", 0.3554, 0.6868, 0.0362], ["O", "2i", 0.4608, 0.0622, 0.766]], "relaxed_in": "r²SCAN", "starting_structure": "a measured one from the Crystallography Open Database"}, "ground_state": {"method": "r²SCAN", "program": "dft", "energy_above_hull_meV_per_atom": 0, "magnetic_order": "none"}, "notes_on_the_results": {"notes": ["The electrons are so heavy that they may hop rather than move in bands, which the calculation assumes.", "The bands are r²SCAN's, corrected by a fit to HSE06's own levels at 40 k-points. Near the edges the fit misses a point that is left out of it by about 3 meV, on average.", "The bands have a gap of 5.11 eV, against a gap of 4.04 eV in r²SCAN with spin–orbit coupling.", "Within 0.3 eV of their bottom, the conduction bands have minima at the zone-boundary point k = (0.5, 0.5, 0.5) (one valley) and at the zone-boundary point k = (0.5, 0, 0) (one valley, 0.26 eV higher). Here k is in the reciprocal axes of the conventional cell. Valleys with a barrier of under 15 meV between them count as one."]}, "run_times": {"this_property": ["r²SCAN+SOC single point with band energies, 3 runs (22 atoms, 45 k-points): from 11 s (bands at 10 k-points) to 54 s (bands at 82 k-points) on 16 vCPUs, summing to 82 s.", "Gaussian-process model of a hybrid's correction to the bands, 3 runs: 1 to 2 s each on 4 vCPUs (AMD EPYC), summing to 5 s.", "HSE06+SOC single point with band energies, 3 runs (22 atoms, 18 k-points, light settings): from 75 s (bands at 12 k-points) to 3.8 min (bands at 9 k-points) on 16 vCPUs, summing to 6.4 min.", "BoltzTraP2, band interpolation and Boltzmann transport (22 atoms, 20 bands, 82 irreducible k-points): 6 s on 4 vCPUs (AMD EPYC).", "BoltzTraP2, band interpolation and search for valleys (22 atoms, 20 bands, 82 irreducible k-points): 2 s on 4 vCPUs (AMD EPYC).", "Together these used 2.1 vCPU-hours."]}}